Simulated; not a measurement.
{"formula": "HoTaO4", "space_group": "C2/c", "property": "point defect", "of": {"defect": "W on Ta's site"}, "method": {"name": "r²SCAN supercell at one k-point, searched from several starting structures in PBEsol, relaxed in VASP, given its energies by single points in our DFT code, corrected for its size, and set against HSE06's band edges", "program": "VASP 6.6.1 for the supercells' structures, with our DFT code for their energies, our DFT code for the band edges and the permittivity, and pydefect 0.10.1 for the correction", "known_error": "Twenty donors' levels were 0.15 eV from measured ones on average, but the seven deeper than 0.1 eV were 0.4 off and the worst 1.4; formation energies were 0.5 eV off for Schottky and Frenkel pairs, nearly all in halides, and a like calculation of neutral oxygen vacancies was 0.8 eV off. All those tests but the oxygen vacancies' had VASP's energies for the supercells, and not our DFT code's. The cells weren't relaxed again in our DFT code, which would usually change the energies only slightly. A capture's relaxation and emission peak are more sensitive to that."}, "notes": ["Charges from +1 to −3 were calculated, in a supercell of 60 atoms whose images lie 9.8 Å apart. There, at one mean-value k-point, away from Γ, VASP relaxed 19 defect structures with PBEsol, and then, with r²SCAN, the best at each charge that the defect held. A relaxation stops, often at its first step in the second functional, once it is predicted to gain under 4 meV more in the first or 8 meV in the second, and that gain is counted. One that runs out of steps may have up to 50 meV left. The size correction (after Kumagai and Oba) uses a static permittivity of 13 to 29 by axis.", "Spin–orbit coupling is left out, though it is strong in the 5d shell of W, so any level or spin that involves that shell is less sure.", "The remaining notes are on the crystal's structure and ground state.", "Ho is calculated as trivalent, with its 4f electrons held in the core, so their moment and levels are left out. Its PAW file is pslibrary's, regenerated with an added f projector that was set by agreement with VASP.", "The gap in r²SCAN is usually too narrow, but the 4f levels that are left out, above all Pr's and Tb's, can really lie inside a wide gap, and make the real one narrower still.", "The ground state's values with spin–orbit coupling are our DFT code's without it, plus the changes that VASP finds in r²SCAN, since our DFT code can't add it with our PAW files that hold 4f electrons in the core."], "caution": "Some of these results are doubtful; see the notes after them.", "values": {"host_band_gap_eV": 5.72, "stable_charges": [1, 0, -1, -3], "further_charges_may_be_stable": true, "transition_levels": [{"charges": "+1/0", "above_valence_band_eV": 3.99, "below_conduction_band_eV": 1.73}, {"charges": "0/-1", "above_valence_band_eV": 4.71, "below_conduction_band_eV": 1.01}, {"charges": "-1/-3", "above_valence_band_eV": 5.45, "below_conduction_band_eV": 0.27}], "formation_energy_with_fermi_level_at_valence_band_top_eV": {"+1": -3.54, "0": 0.45, "-1": 5.16, "-2": 10.66, "-3": null}, "formation_energy_with_fermi_level_in_mid_gap_eV": -0.68, "growth_for_these_energies": {"favours_the_defect": "most", "chemical_potentials_from_elements_at_0_K_eV": {"W": 0.0, "Ta": -3.25}, "in_equilibrium_with": ["solid WO₂ from the Materials Project", "solid Ho₂WO₆ from the Materials Project"]}, "unpaired_electrons": {"+1": 0, "0": 1, "-1": 2, "-3": 0}, "capture_of_a_carrier": {"charge_before": 0, "captures": "hole", "zero_phonon_line_eV": 3.99, "relaxation_energy_eV": 0.95, "mean_phonon_energy_meV": 83, "huang_rhys_factor": 11.5, "classical_barrier_to_nonradiative_capture_eV": 2.41, "emission_peak_if_radiative_eV": 3.03, "emission_width_at_300_K_eV": 0.69}}, "structure": {"cell": {"a": 6.963, "b": 10.901, "c": 5.048, "beta": 130.83}, "sites": [["Ho", "4e", 0, 0.1312, 0.25], ["Ta", "4e", 0, 0.6026, 0.25], ["O", "8f", 0.1587, 0.2894, 0.6604], ["O", "8f", 0.2442, 0.4687, 0.2133]], "relaxed_in": "r²SCAN", "starting_structure": "a calculated one from the Materials Project"}, "ground_state": {"method": "r²SCAN", "program": "our DFT code", "energy_above_hull_meV_per_atom": 0, "magnetic_order_without_4f_moments": "none"}, "notes_on_the_results": {"notes": ["Aligned by the mean electrostatic potential, HSE06's valence-band top lies 0.71 eV below r²SCAN's, and its conduction-band bottom 0.37 eV above r²SCAN's, whose gap is 4.64 eV with the supercell's settings. These values leave out spin–orbit coupling, which narrows the ground state's gap by 0.04 eV. The 4f electrons of Ho are held in the core, so any band edge, level or trapping that they would bring is left out. Unless it is said below, a deep level stays put while those edges move, so its depth changes by that edge's shift.", "The formation energies and levels are from single points in our DFT code with r²SCAN, at the same k-point, on the structures that VASP relaxed: the perfect cell's and the defect's at charges of +1, 0, −1, −2 and −3. The elements' energies are our DFT code's too, as the chemical potentials are. The structures, the spins, the orbitals that decide which states count and the relaxation that follows a capture are VASP's. So are r²SCAN's own gap and band edges above, and the energy by which the perfect crystal traps a carrier, which therefore compares only roughly with the energies here. Our DFT code holds the 4f electrons of Ho in the core too, with an f projector that was set by agreement with VASP.", "The level (−1/−3) takes more than one electron at once, but there the charge −2 lies 0.05 eV higher, so near that a negative U isn't shown.", "At a charge of +1, it has 4 O at 1.79 to 1.87 Å, where Ta had 4 O at 1.86 to 1.94 Å. At a charge of 0, with one unpaired electron and 82% of the atoms' spin on one W, it has 4 O at 1.86 to 1.92 Å, where Ta had 4 O at 1.86 to 1.94 Å. At a charge of −1, with two unpaired electrons and 83% of the atoms' spin on one W, it has 6 O at 1.94 to 2.32 Å, where Ta had 6 O at 1.86 to 2.34 Å. At a charge of −3, it has 5 O at 1.92 to 2.25 Å, where Ta had 5 O at 1.86 to 2.34 Å, and lies 0.4 Å off the site.", "At a charge of 0 the defect can capture a hole from the valence-band top, which frees 3.99 eV. The atoms then move, by 1.7 amu^½ Å in mass-weighted distance, and give 0.95 eV to phonons, so the emission peaks at 3.03 eV. Of that relaxation, 0.38 eV is the correction for the cell's size, mostly for the ions' polarisation beyond it. The motion and its forces are only those within the cell. By the forces that set off that motion, the phonons' mean energy is 83 meV, and so the Huang–Rhys factor is 12. That makes the band 0.66 eV wide at half its height in the cold, and 0.69 eV at 300 K. The two states' parabolas cross 2.4 eV up, which is the classical barrier to capture without light. Any error in HSE06's gap passes into these energies. Stiff modes rule the phonons' mean energy, so the Huang–Rhys factor is a lower bound. This isn't the light of a transition within W's own d or f shells, which wasn't calculated. The hole is taken from its band's edge, though by this method it first traps itself in this crystal, by 0.45 eV, which would lower the zero-phonon line by as much. In our tests in GaN, this method's emission peaks were 0.15 to 0.9 eV too low.", "Where W has a partly filled d or f shell, its levels are less sure, since r²SCAN misplaces such a shell. That near the conduction-band bottom, and at so high a charge, (−1/−3) may not lie in the gap at all, given the error of the correction for the cell's size.", "O₂ is taken as no richer than at 1000 K and 1 bar, and all else is at 0 K. With the Fermi level less than 3.54 eV above the valence-band top, or near enough to the conduction-band bottom, its energy may be below zero, and if so it would form until it had pushed the Fermi level back.", "The level (−1/−3) lies inside r²SCAN's own conduction band, and would leave the gap if it moved with that edge to HSE06's. By this method, the last electron at a charge of −3 is bound hardly more deeply, if at all, than one that traps itself in the perfect crystal, which gains 0.63 eV with its self-interaction avoided. So it may belong or pass to the host, and that charge may not be stable. Each charge's spin was chosen at a k-point that splits degenerate levels, and in PBEsol unless another came close there, so a higher one may be the true one. Only the nearest neighbours are listed, so longer bonds may be left out. In such a compound of Ta, HSE06's gap may be too wide as well as too narrow, and the levels' depths err with it. The edges' error also passes into the formation energies of charged states, and of those with a shallow or localised carrier.", "Another form of this crystal is 3 meV per atom lower, so this one may be unstable to a distortion that this supercell can't hold.", "At one or more charges, the potentials at the distant atoms, on which the correction for the supercell's size is aligned, disagree among themselves. So that correction is unusually uncertain there, and the values that it's likeliest to spoil aren't given."]}, "run_times": {"this_property": ["Our DFT code, r²SCAN single point (12 atoms, 75 k-points): 6 s on 4 vCPUs (AMD EPYC 9R45).", "Our DFT code, r²SCAN single point, 6 runs (60 atoms, 1 k-point): from 3 s to 10 s (spin-polarised, charged cell) on 16 vCPUs (Intel Xeon), summing to 42 s.", "Our DFT code, HSE06 single point with band energies (12 atoms, 45 k-points, bands at 4 k-points): 52 s on 16 vCPUs (Intel Xeon).", "Our DFT code, r²SCAN single point with band energies (12 atoms, 147 k-points, bands at 4 k-points): 11 s on 4 vCPUs (Intel Xeon 6975P-C).", "Our DFT code, r²SCAN DFPT Γ-point phonons, permittivity and Born charges with their ground state (12 atoms, 75 k-points, 144-point k-mesh for the field's response in a reduced basis, 672-point k-mesh for the sum of the electric susceptibility): 11 min on 4 vCPUs (Intel Xeon 6975P-C).", "pydefect, finite-size charge corrections, 23 runs: 2 to 3 s each on 4 vCPUs (AMD EPYC), summing to 57 s.", "Its runs, timed or not, include those on the perfect crystal, and any on an element, but not those behind its hull of competing phases."]}}